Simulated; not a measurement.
{"formula": "Mg7Ga3", "space_group": "C2/m", "property": "orbital make-up of the electronic states", "method": {"name": "r²SCAN, with Löwdin's projections of the states", "program": "our DFT code", "known_error": "In our tests on 61 crystals, our DFT code and VASP agreed within 0.05 eV on a centre and 1 point on a share nine times in ten, but another choice of orbitals often changes a share by 10 to 60% of itself, and typically moves a centre by 0.1 eV, or by 0.3 for an early metal's d and 0.7 for a metal's p."}, "notes": ["Our DFT code projects the states on free atoms' orbitals, made orthogonal by Löwdin's method, and our own script averages over energy, so counts and shares are approximate.", "A shell's centre is the mean energy of the middle 80% of its filled states, over all its element's atoms, and its marks are the means around their 10% and 90% points. Its count includes its share of the bonds, so a formally empty shell has one too.", "Energies are from the Fermi level, and states are counted down to −17 eV. A shell may have gaps between its marks, so its centre is a mean and needn't be a level. Weight in a distant band can pull a mark far out, and the centre too.", "Densities of states are of both spins, and are converged to about 5%, except beside narrow peaks and in dips. Those at the Fermi level are averaged over about 0.1 eV, so beside a steep edge they take in its tail."], "caution": "Some of these results are doubtful; see the notes after them.", "structure": {"cell": {"a": 15.047, "b": 4.494, "c": 6.085, "beta": 103.85}, "sites": [["Mg", "2a", 0, 0, 0], ["Mg", "4i", 0.2053, 0, 0.6521], ["Mg", "4i", 0.3759, 0, 0.1154], ["Mg", "4i", 0.4139, 0, 0.6457], ["Ga", "2c", 0, 0, 0.5], ["Ga", "4i", 0.189, 0, 0.1721]], "relaxed_in": "r²SCAN", "starting_structure": "a calculated one from the Alexandria database"}, "values": {"filled_shells": {"Ga 4s": {"electrons_per_atom": 1.7, "centre_eV": -6.23, "lower_mark_eV": -8.3, "upper_mark_eV": -2.2}, "Ga 4p": {"electrons_per_atom": 3.5, "centre_eV": -2.54, "lower_mark_eV": -5.2, "upper_mark_eV": -0.5}}, "states_at_the_fermi_level_per_eV_per_atom": 0.35, "mean_states_per_eV_per_atom_in_ranges_from_the_fermi_level": {"−1.5 to 0 eV": 0.35, "−0.3 to 0 eV": 0.34, "0 to 0.3 eV": 0.37, "0 to 1.5 eV": 0.35}, "shares_at_the_fermi_level_percent": {"Ga 4p": 51, "Ga 4s": 5, "the rest": 44}, "states_at_the_fermi_level_per_eV_per_atom_of_its_element": {"Ga 4s": 0.058, "Ga 4p": 0.59}}, "ground_state": {"method": "r²SCAN", "program": "our DFT code", "energy_above_hull_meV_per_atom": 42, "magnetic_order": "none"}, "notes_on_the_results": {"notes": ["Within 1.5 eV of the Fermi level the density of states, per eV and atom and averaged over about 0.1 eV, is highest (0.39) at the upper end of that range. Within 1.5 eV of the Fermi level it is lowest (0.32) at +1.10 eV.", "The rest of the states lies in shells that aren't named, such as most elements' outer s, or in no orbital, as between the atoms. At the Fermi level it is so large that the named shells are a poor description. Most metals' empty p shells aren't projected on, so their neighbours' counts and shares take in part of that weight."]}, "run_times": {"this_property": ["Our DFT code, r²SCAN single point with density of states (10 atoms, 384 k-points, 2,475-point k-mesh for the density of states): 42 s on 16 vCPUs (AMD EPYC)."]}}